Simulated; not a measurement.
{"formula": "Sr2Pt3Ge", "space_group": "R-3m", "property": "orbital make-up of the electronic states", "method": {"name": "r²SCAN, with Löwdin's projections of the states", "program": "our DFT code", "known_error": "In our tests on 61 crystals, our DFT code and VASP agreed within 0.05 eV on a centre and 1 point on a share nine times in ten, but another choice of orbitals often changes a share by 10 to 60% of itself, and typically moves a centre by 0.1 eV, or by 0.3 for an early metal's d and 0.7 for a metal's p."}, "notes": ["Our DFT code projects the states on free atoms' orbitals, made orthogonal by Löwdin's method, and our own script averages over energy, so counts and shares are approximate.", "A shell's centre is the mean energy of the middle 80% of its filled states, over all its element's atoms, and its marks are the means around their 10% and 90% points. Its count includes its share of the bonds, so a formally empty shell has one too.", "Energies are from the Fermi level, and states are counted down to −12 eV, or −17 for Ge 4s and Ge 4p. A shell may have gaps between its marks, so its centre is a mean and needn't be a level. Weight in a distant band can pull a mark far out, and the centre too.", "Densities of states are of both spins, and are converged to about 5%, except beside narrow peaks and in dips. Those at the Fermi level are averaged over about 0.1 eV, so beside a steep edge they take in its tail.", "The rest of the states lies in shells that aren't named, such as most elements' outer s, or in no orbital, as between the atoms. Most metals' empty p shells aren't projected on, so their neighbours' counts and shares take in part of that weight.", "The empty d shell of Sr is projected on for the shares, and not for the counts.", "The d shell of Sr is wide enough to take in part of the neighbours' states, so its weight at the Fermi level can be too high.", "These states are calculated without spin–orbit coupling, which would split Pt 5d."], "structure": {"cell": {"a": 5.7, "c": 12.783}, "sites": [["Sr", "6c", 0, 0, 0.376], ["Pt", "9d", 0.5, 0, 0.5], ["Ge", "3a", 0, 0, 0]], "relaxed_in": "r²SCAN", "starting_structure": "a calculated one from the Alexandria database"}, "values": {"filled_shells": {"Pt 5d": {"electrons_per_atom": 9.2, "centre_eV": -3.35, "lower_mark_eV": -5.0, "upper_mark_eV": -1.8}, "Ge 4s": {"electrons_per_atom": 1.6, "centre_eV": -9.01, "lower_mark_eV": -10.3, "upper_mark_eV": -2.5}, "Ge 4p": {"electrons_per_atom": 3.2, "centre_eV": -3.62, "lower_mark_eV": -6.2, "upper_mark_eV": -0.6}}, "states_at_the_fermi_level_per_eV_per_atom": 0.5, "mean_states_per_eV_per_atom_in_ranges_from_the_fermi_level": {"−1.5 to 0 eV": 0.39, "−0.3 to 0 eV": 0.43, "0 to 0.3 eV": 0.47, "0 to 1.5 eV": 0.41}, "shares_at_the_fermi_level_percent": {"Pt 5d": 32, "Sr 4d": 27, "Ge 4p": 15, "Ge 4s": 4, "the rest": 22}, "states_at_the_fermi_level_per_eV_per_atom_of_its_element": {"Sr 4d": 0.41, "Pt 5d": 0.32, "Ge 4s": 0.11, "Ge 4p": 0.46}}, "ground_state": {"method": "r²SCAN", "program": "our DFT code", "energy_above_hull_meV_per_atom": 97, "magnetic_order": "none"}, "notes_on_the_results": {"notes": ["Within 1.5 eV of the Fermi level the density of states, per eV and atom and averaged over about 0.1 eV, is highest (0.52) at +0.05 eV. Within 1.5 eV of the Fermi level it is lowest (0.24) at −1.05 eV."]}, "run_times": {"this_property": ["Our DFT code, r²SCAN single point with density of states, 2 runs (6 atoms, 8×8×8 k-mesh, 14×14×14 k-mesh for the density of states): 11 to 14 s each on 16 vCPUs (AMD EPYC).", "Of these, the runs added for the analysis of the shells (methods run: r²SCAN) used 3.7 vCPU-minutes.", "Of these, the runs added for the analysis of the Fermi level (methods run: r²SCAN) used 2.9 vCPU-minutes.", "A calculation may also rest on runs that weren't added for it."]}}